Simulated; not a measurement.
{"formula": "SrPt3Al2", "space_group": "P6/mmm", "property": "Seebeck coefficient against doping and temperature", "of": {"carriers": "holes"}, "method": {"name": "Boltzmann equation at a constant relaxation time, on r²SCAN's bands with spin–orbit coupling", "program": "The DFT code and BoltzTraP2 26.3.1", "known_error": "In our tests on six undoped semimetals at 300 K, it had the wrong sign in four, and missed the measured coefficients by 9 to 177 μV/K. In later tests with the DFT code on ScAs and WSi₂, whose bands overlap by over 1 eV, it had the right signs, and missed their small coefficients by up to 7 μV/K. Our only test on a doped crystal whose bands overlap by over 0.1 eV in r²SCAN was Cu₃SbSe₄, which is really a semiconductor, and there it missed measured coefficients by up to 340 μV/K."}, "notes": ["Each mass is that of one parabolic band with as many holes and the same conductivity or Seebeck coefficient. Those are of the holes alone, and count the undoped crystal's own among them.", "The values without an axis are for grains of all orientations side by side.", "While one sign of carrier conducts, the coefficient depends on how the relaxation time changes with energy, and not on its length. The second set of values has scattering in proportion to the density of states, which in doped crystals missed measurements by more, nearly always falling short, and sometimes had the wrong sign. Among undoped semimetals it had the measured sign in CoSi, NbP, NbAs, TaAs and ScAs, but on r²SCAN's bands not in Fe₂VAl.", "Doping only moves the Fermi level in the static crystal's bands, which is crude at 10²¹ per cm³. Phonon drag and polarons are left out, and whether the crystal can be so doped or so heated isn't calculated."], "caution": "Some of these results are doubtful; see the notes after them.", "structure": {"cell": {"a": 5.69, "c": 3.902}, "sites": [["Sr", "1a", 0, 0, 0], ["Pt", "3g", 0.5, 0, 0.5], ["Al", "2c", "1/3", "2/3", 0]], "relaxed_in": "r²SCAN", "starting_structure": "a measured one from the Crystallography Open Database"}, "values": {"seebeck_coefficient_microvolt_per_K": null}, "ground_state": {"method": "r²SCAN", "program": "dft", "energy_above_hull_meV_per_atom": 0, "magnetic_order": "none"}, "notes_on_the_results": {"notes": ["The interpolation puts a band edge 73 meV beyond every calculated level, which is more than our check allows. So the figures are only a guide, and aren't counted as this crystal's values.", "The undoped crystal's own electrons and holes change the coefficient by 10 μV/K or more up to 10²¹ per cm³ at 300 K, up to 10²¹ at 600 K and up to 10²¹ at 900 K, and the second set's often at heavier doping and lower temperature too. Those values, of which some even have their sign reversed, hang on the overlap, and on giving electrons and holes the same relaxation time. HSE06 gives these bands no gap.", "The bands have an overlap of 2.88 eV, against an overlap of 3.04 eV without spin–orbit coupling. A narrow gap or an overlap can change much with the method, and these results with it.", "Within 0.3 eV of their top, the valence bands have maxima at a point near k = (0.33, 0.33, 0.11) (4 valleys). Here k is in the reciprocal axes of the conventional cell. Valleys with a barrier of under 15 meV between them count as one.", "BoltzTraP2 interpolated the bands from 789 k-points that symmetry leaves distinct, and misses further points in and around the overlap by about 6 meV.", "If the real crystal has a gap, even HSE06 may leave it too narrow or closed, since the structure was relaxed without one, which can move the bonds that set it.", "The undoped values hang on the overlap, and the coefficient above all on the assumption that electrons and holes have the same relaxation time.", "The highest power factor is sought among the dopings of 10¹⁷ to 10²¹ per cm³ that give the coefficient the carriers' own sign, and leave the Fermi level within 0.5 eV of the overlap. At 300 and 600 K it is still rising at one of those limits. At 900 K there is no such doping. At 300 and 600 K its coefficient is under 100 μV/K in size, so the carriers' own conduction of heat would leave a poor thermoelectric."]}, "run_times": {"this_property": ["r²SCAN+SOC single point with band energies, 4 runs (6 atoms, 704 k-points): from 14 s (bands at 48 k-points) to 28 s (bands at 264 k-points) on 16 vCPUs (AMD EPYC), summing to 88 s.", "BoltzTraP2, band interpolation and Boltzmann transport (6 atoms, 10 bands, 789 irreducible k-points): 44 s on 4 vCPUs (Intel Xeon).", "BoltzTraP2, band interpolation and search for valleys (6 atoms, 10 bands, 789 irreducible k-points): 38 s on 4 vCPUs (AMD EPYC).", "Together these used 29 vCPU-minutes."]}}